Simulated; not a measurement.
{"formula": "Y1.5Ca0.5Ru2O7", "space_group": "Fd-3m", "property": "random alloy", "of": {"alloy": "(Y1-xCax)2Ru2O7", "x": 0.25}, "method": {"name": "r²SCAN on a special quasirandom cell of 88 atoms, at 0 K and without the entropy of mixing", "program": "The DFT code, and icet 4.0 for the arrangement", "known_error": "We have no test on such alloys, and in our tests on eight alloys of two metals, the mixing energy missed the measured or fitted one by 17 meV per atom on average, and by 48 in Cu–Au."}, "notes": ["In our tests two codes' mixing energies differed by up to 1.3 meV per atom, which here would be 0.04 eV in the interaction parameter.", "In our tests on metals, r²SCAN made strong magnets' moments 14% too large on average, and gave moments to many that have no magnetic order, which can also shift a mixing energy.", "Without a U, r²SCAN's gap in a compound with moments on an open d shell can be several times too narrow, or missing.", "Spin–orbit coupling is left out, though it is strong on Ru, and can change or remove the moments, and with them the order and any gap.", "The cell holds only 4 Ca atoms, so it is a rough stand-in for a random alloy.", "The distances are means over each shared site's 8 nearest atoms.", "The formation energy is relative to fcc Ca, hcp Y (ferromagnetic in r²SCAN, unlike the real metal; the moments lower that metal by about 40 meV per Y atom), hcp Ru and O₂ molecules."], "structure": {"origin_choice": 2, "cell": {"a": 10.159}, "sites": [[{"Y": 0.75, "Ca": 0.25}, "16c", 0, 0, 0], ["Ru", "16d", 0.5, 0.5, 0.5], ["O", "8a", 0.125, 0.125, 0.125], ["O", "48f", 0.4186, 0.125, 0.125]], "relaxed_in": "r²SCAN", "starting_structure": "one between the relaxed Y2Ru2O7 and Ca2Ru2O7, both begun in the structure of Y2Ru2O7, which is a calculated one from the Materials Project"}, "values": {"mixing_energy_meV_per_atom": -17.8, "interaction_parameter_eV_per_shared_site": -0.522, "formation_energy_eV_per_atom": -2.354, "net_spin_moment_μB_per_atom": null, "mean_sizes_of_spin_moments_in_atomic_spheres_μB": {"Ru": 1.23}, "density_g_per_cm3": 5.92, "volume_Å3_per_atom": 11.91, "volume_above_vegards_law_percent": 0.0, "mean_nearest_neighbour_distances_Å": {"Y–O": 2.39, "Ca–O": 2.47}}, "ground_state": {"method": "r²SCAN", "program": "dft", "energy_above_hull_meV_per_atom": 0}, "notes_on_the_results": {"notes": ["The cell has no gap in r²SCAN, so HSE06 wasn't run.", "The mixing energy takes the end members on the cell's own k-points, and would be −17.8 meV per atom with them on their usual meshes. In our tests on small cells of metals, the k-points left errors of up to 4 meV per atom in the mixing energy.", "The cell's spins were started in the antiferromagnetic order that was found for Y2Ru2O7. No other start was tried, so a lower state may exist, and a real alloy's spins may be disordered. The mixing energy is taken from each end member's own lowest state, which for Ca2Ru2O7 is antiferromagnetic.", "The structure is the supercell's average, in Y2Ru2O7's symmetry, and the atoms lie up to 0.15 Å from its sites. A learned potential took the relaxation's first steps, and DFT finished it.", "The cell's net moment of 0.02 μB per atom doesn't count as a value, since it may depend on this one arrangement, and on how its spins were started."]}, "run_times": {"this_property": ["r²SCAN single point, 4 runs (22 atoms): from 7 s (5×5×5 k-mesh, light settings) to 12 s (128 k-points, spin-polarised, light settings) on 4 vCPUs (AMD EPYC), summing to 41 s.", "r²SCAN single point, 10 runs (spin-polarised): from 8 s (22 atoms, 5×5×5 k-mesh, light settings) to 45 s (44 atoms, 245 k-points) on 16 vCPUs (AMD EPYC), summing to 3.9 min.", "r²SCAN relaxation, 3 runs (spin-polarised): from 15 s (22 atoms, 6×6×6 k-mesh, 5 steps) to 91 s (44 atoms, 72 k-points, 6 steps) on 16 vCPUs (AMD EPYC), summing to 2.3 min.", "r²SCAN single point with band energies, 2 runs (44 atoms, 72 k-points, spin-polarised): 43 s (bands at 8 k-points) and 76 s (bands at 48 k-points) on 16 vCPUs (AMD EPYC).", "The learned potential PET-MAD, first guess at the structure, which DFT may not use (22 atoms): 11 s on 4 vCPUs (Intel Xeon).", "r²SCAN single point, 5 runs (22 atoms): from 9 s (5×5×5 k-mesh, light settings) to 17 s (5×5×5 k-mesh, spin-polarised, light settings) on 4 vCPUs (AMD EPYC), summing to 63 s.", "r²SCAN single point, 13 runs (spin-polarised): from 9 s (22 atoms, 5×5×5 k-mesh, light settings) to 11 min (88 atoms, 100 k-points) on 16 vCPUs, summing to 23 min.", "r²SCAN relaxation, 5 runs (spin-polarised): from 12 s (22 atoms, 4×4×4 k-mesh, 5 steps) to 7.7 min (88 atoms, 3×3×3 k-mesh, 6 steps) on 16 vCPUs (AMD EPYC), summing to 11 min.", "r²SCAN single point with band energies, 3 runs (44 atoms, 72 k-points, spin-polarised): from 39 s (bands at 7 k-points) to 97 s (bands at 49 k-points) on 16 vCPUs (AMD EPYC), summing to 3.7 min.", "The learned potential PET-OMat, relaxations of the shaken end members, with the choice of their supercell (88 atoms): 30 s on 4 vCPUs (Intel Xeon).", "icet and the learned potential PET-OMat, search for a special quasirandom structure, and its relaxation to start DFT from (88 atoms): 54 s on 4 vCPUs (AMD EPYC).", "r²SCAN relaxation, unconverged (88 atoms, 3×3×3 k-mesh, spin-polarised, 6 steps): 9.8 min on 16 vCPUs (AMD EPYC).", "Together these used 15 vCPU-hours.", "Its runs, timed or not, include those on its pure end members."]}}